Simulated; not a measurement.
{"formula": "LaRh2ZnSi", "space_group": "P4/nmm", "property": "surface energy and work function", "of": {"face": "(1 0 1)", "termination": "half a plane of La, with RhZn at 0.97 Å beneath it as cut"}, "method": {"name": "r²SCAN on a slab", "program": "dft", "known_error": "In our r²SCAN tests, work functions were 0.2 eV too low on average and up to 0.7 (37 faces of 16 crystals), and five elements' mean surface energies within 21% of measurement; compounds' are untested."}, "notes": ["The surface stress is rough: in our test on one face of a metal, it went from 0.8 to 1.9 N/m with the mesh and the thickness.", "The cut leaves half of one plane on each side, and a face that ends in a whole plane can have very different values.", "The cut breaks 12.9 La–Rh (3.07 to 3.38 Å), 12.9 La–Zn (3.32 Å), 8.6 La–Si (3.24 Å), 4.3 Rh–Rh (2.91 Å), 4.3 Rh–Si (2.40 Å), 4.3 Rh–Zn (2.61 Å) and 4.3 Zn–Zn (2.91 Å) bonds per nm², for the two new faces together.", "The slab is bare and stoichiometric. A learned potential (PET-OMat) chose its cut and starting positions, from which r²SCAN relaxed it. A reconstruction may have been missed, and no other thickness was tried."], "structure": {"origin_choice": 2, "cell": {"a": 4.115, "c": 10.559}, "sites": [["La", "2c", 0.25, 0.25, 0.2534], ["Rh", "2a", 0.75, 0.25, 0], ["Rh", "2c", 0.25, 0.25, 0.6528], ["Zn", "2b", 0.75, 0.25, 0.5], ["Si", "2c", 0.25, 0.25, 0.8826]], "relaxed_in": "r²SCAN", "starting_structure": "a guess, made by putting other elements into another crystal's structure, and relaxing or resizing it with learned potentials", "slab": {"atoms": 30, "thickness_A": 11.5, "surface_cell": {"a": 4.12, "b": 11.33, "gamma": 90.0}}}, "values": {"surface_energy_J_per_m2": 1.5, "work_function_eV": 3.09, "tensile_surface_stress_averaged_over_directions_N_per_m": 1.5, "outer_atoms_move_out_from_slab_middle_A": {"La": -0.28}}, "ground_state": {"method": "r²SCAN", "program": "dft", "energy_above_hull_meV_per_atom": 0, "magnetic_order": "none"}, "notes_on_the_results": {"notes": ["Another cut of this face gives 1.56 J/m², as the mean of its two sides."]}, "run_times": {"this_property": ["The learned potential PET-OMat, first guess at the structure, which DFT may not use (10 atoms): 8 s on 4 vCPUs (AMD EPYC).", "The learned potential PET-OMat, screening and relaxations of candidate slabs, 3 runs (at most 112 atoms): from 31 s (1 face) to 3.2 min (13 faces) on 16 vCPUs, summing to 4.5 min.", "r²SCAN relaxation in a fixed cell, 4 runs (cell with vacuum): from 7 s (10 atoms, 81 k-points, 5 steps) to 87 s (30 atoms, 36 k-points, 5 steps) on 16 vCPUs, summing to 2.7 min.", "r²SCAN single point (10 atoms, 196 k-points, cell with vacuum): 29 s on 4 vCPUs (Intel Xeon).", "r²SCAN single point, 6 runs: from 10 s (10 atoms, 1,372 k-points) to 65 s (30 atoms, 84 k-points, cell with vacuum) on 16 vCPUs, summing to 3.6 min.", "Together these used 2.9 vCPU-hours.", "These runs were for 4 cuts of its faces together."]}}